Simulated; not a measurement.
{"material": "amorphous Hf₉₄Mg₆ oxide", "nominal_atomic_percent": {"Hf": 31.97, "Mg": 2.04, "O": 65.99}, "how_its_cells_were_made": "The learned potential PET-MAD-S 1.6 cooled 6 melts of about 100 atoms (starting temperature 4200 to 4500 K) at 93 to 300 K/ps, with its pressure corrected to DFT's, to 45% of their starting temperature, and then to 300 K in a few ps. VASP, in r²SCAN+rVV10 without spin, then relaxed each glass's atoms and volume at 0 K. Springs kept the hot anions from pairing. So fast a quench leaves more disorder than a real glass has, and the composition may really crystallise or unmix.", "cell": "Number 5 of 6. One cell's values scatter about the glass's.", "atoms_in_the_cell": {"Hf": 32, "Mg": 2, "O": 66}, "structure": {"method": "A learned potential's quench, last relaxed in r²SCAN+rVV10 by our DFT code.", "cubic_cell_side_angstrom": 10.654, "positions_angstrom": {"Hf": [[8.67, 2.81, 3.02], [3.19, 7.02, 8.3], [8.81, 7.81, 1.46], [1.1, 8.61, 3.29], [9.28, 9.4, 9.08], [4.57, 9.9, 4.74], [3.97, 10.6, 1.27], [7.08, 10.54, 0.93], [8.89, 9.89, 4.2], [4.1, 3.77, 7.78], [5.42, 7.46, 2.44], [6.87, 9.16, 6.74], [7.99, 4.76, 0.55], [5.32, 5.66, 5.3], [5.41, 2.72, 2.67], [9.62, 1.53, 6.97], [1.07, 3.98, 8.1], [1.75, 10.3, 6.06], [0.23, 4.39, 4.76], [8.4, 6.5, 4.66], [6.23, 7.6, 9.84], [4.37, 10.57, 8.5], [3.93, 4.77, 0.08], [2.69, 5.69, 2.94], [0.73, 6.23, 0.16], [9.56, 1.93, 0.0], [8.69, 6.22, 7.92], [1.2, 1.22, 2.64], [6.57, 2.03, 9.06], [6.35, 1.82, 5.87], [3.19, 2.8, 4.82], [0.65, 7.36, 6.36]], "Mg": [[1.43, 1.21, 9.4], [1.41, 9.26, 10.63]], "O": [[6.98, 6.76, 1.14], [2.93, 10.51, 10.0], [0.01, 10.53, 9.84], [4.95, 1.88, 7.65], [9.13, 4.74, 3.87], [9.8, 5.92, 6.11], [8.08, 0.64, 9.89], [7.92, 8.88, 10.55], [0.8, 1.72, 0.79], [4.58, 9.27, 2.86], [1.19, 6.39, 4.49], [10.51, 3.38, 6.44], [1.88, 1.24, 4.75], [7.7, 9.3, 2.54], [4.07, 6.74, 4.01], [8.48, 1.15, 1.8], [10.58, 2.62, 3.56], [10.02, 7.78, 7.99], [4.54, 3.22, 1.04], [2.46, 3.66, 6.4], [0.18, 9.14, 5.26], [10.42, 2.5, 8.89], [9.48, 3.51, 1.25], [4.39, 4.19, 3.73], [2.79, 4.99, 9.03], [9.53, 5.97, 1.13], [5.43, 0.69, 10.24], [4.34, 5.84, 7.01], [7.53, 7.94, 8.21], [4.7, 1.42, 4.61], [7.71, 2.32, 7.33], [6.63, 6.46, 3.77], [6.7, 10.54, 5.14], [2.1, 8.51, 7.2], [7.0, 3.83, 2.0], [3.69, 10.54, 6.58], [5.38, 8.35, 5.68], [7.55, 5.86, 9.5], [10.38, 8.18, 0.27], [4.27, 6.12, 1.59], [0.77, 0.68, 7.38], [5.21, 3.67, 6.0], [6.34, 0.03, 7.88], [7.94, 3.17, 9.99], [9.62, 7.77, 3.35], [1.93, 3.97, 3.71], [2.06, 4.91, 0.98], [8.84, 10.31, 7.39], [2.02, 7.48, 9.89], [1.53, 7.13, 2.02], [2.52, 2.64, 8.72], [7.01, 2.67, 4.2], [7.24, 5.91, 6.28], [5.36, 3.77, 9.33], [5.73, 0.8, 2.08], [4.72, 6.4, 9.71], [3.22, 1.46, 2.42], [8.29, 8.4, 5.45], [10.54, 10.28, 2.99], [4.82, 8.6, 8.5], [2.06, 9.84, 1.81], [5.46, 8.9, 0.67], [2.61, 9.24, 4.46], [1.59, 5.95, 7.28], [10.39, 5.3, 9.17], [9.1, 1.06, 5.06]]}}, "density": {"method": "The volume that VASP's r²SCAN+rVV10 gave after the learned potential's quench.", "known_error": "It was 4% from the measured density (root mean square) in 45 oxide glasses and dense films.", "g_per_cm3": 9.36}, "thermal_conductivity": {"method": "Calculated by the harmonic theory of Allen and Feldman, in r²SCAN+rVV10 without spin, by our plane-wave PAW DFT code. That relaxed the cell's atoms again at its volume, to 0.003 eV/Å, and found its force constants by perturbation theory, at 500 eV and Γ. They were interpolated to 4×4×4 wavevectors, with the long-ranged forces of the Born charges. A mode's diffusivity sums its couplings to the others by the heat flux, and we gave that sum's delta function a Gaussian's standard deviation of 1.1 meV, which is four spacings of the lower half of the modes. The modes have Bose–Einstein statistics, and the structure is frozen at every temperature. Anharmonicity, the long free paths of sound waves, any electrons' heat and a film's interfaces are left out.", "known_error": "It usually reads low, and it failed its check on films. For about 55 bulk oxide glasses at room temperature, it gave a median 0.8 of the measured value, and 0.65 to 1.1 for eight in ten. About a quarter of those were measured as diffusivities, which we multiplied by our own heat capacities. For 19 oxide and nitride films the median was 0.8 too, but that range was 0.5 to 1.6, and it predicted the changes between one laboratory's films no better than assuming none. In–Zn and In–Ga–Zn oxides read 0.45 to 0.75, and no oxide of Hf or Zr could be checked. Other temperatures are nearly unchecked, and the cold values can be much lower still, as Si₃N₄'s was at 100 K.", "at_300_k_w_per_m_k": 0.86, "along_x_y_and_z_at_300_k_w_per_m_k": [0.856, 0.815, 0.909], "by_temperature_w_per_m_k": {"100 K": 0.415, "150 K": 0.577, "200 K": 0.702, "250 K": 0.794, "300 K": 0.86, "400 K": 0.942, "500 K": 0.988, "600 K": 1.02}}, "dielectric_response": {"method": "Perturbation theory in r²SCAN+rVV10 by our DFT code, on a shifted 2×2×2 mesh, with the ions' part from the harmonic modes at Γ. One soft mode can dominate that part in a cell.", "known_error": "These weren't themselves checked against measurements. In 356 oxide cells both constants were a median 2% above those of a method in VASP, whose static constant erred by about 25% against measured oxides. That one was 1.6 to 1.8 times too high for five of nine films with much La or Zr, and only 0.4 to 0.6 of the four highest measured constants, those of Nb₂O₅, SrTa₂O₆, LaLuO₃ and a bismuth borate.", "electronic_dielectric_constant": 4.38, "static_dielectric_constant": 22.3, "mean_born_charges_e": {"Hf": 5.0, "Mg": 2.22, "O": -2.49}}, "notes_on_the_results": {"remarks": ["1 of the 6 melts showed Bragg peaks at first, and ended amorphous only when cooled again, faster."]}, "run_times": ["r²SCAN+rVV10 relaxation, perturbation theory with a field and Allen–Feldman sums in our DFT code (100 atoms): 853 s on 16 vCPUs (AMD EPYC)."]}